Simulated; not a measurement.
{"formula": "GaSnCl3", "space_group": "R-3", "property": "band gap", "method": {"name": "HSE06, without phonons or spin–orbit coupling, but for the values that name the coupling", "program": "dft", "known_error": "In our tests on 31 oxides and halides of Zn, Cd, Ga, In, Ge, Sn or Sb, HSE06's gap was nearly always narrower than the measured one, by 0.55 eV on average."}, "notes": ["HSE06's band edges were sought on its k-mesh, at points where the ground state's bands lie at or near their edges, and where its own levels pointed to a narrower gap. So a place that symmetry doesn't fix is usually taken from those bands, and is only rough.", "The change that spin–orbit coupling makes to the gap is from HSE06 made self-consistent with it.", "If this is a halide perovskite, its gap with the coupling is far too narrow: in our tests by 0.5 eV with germanium, and in static cubic cells by 1.1 to 2.1 with tin and 1.5 with lead.", "Coordinates of k are in the reciprocal axes of the conventional cell."], "caution": "The crystal's structure or ground state is in some doubt; see the notes after the results.", "values": {"band_gap_eV": 3.77, "gap_type": "indirect", "valence_top_at": "Γ", "conduction_bottom_at": "near k = (0, 0.6, 0.53)", "least_direct_gap_eV": 3.91, "least_direct_gap_at": "near k = (0.55, −0.54, 0.55)", "band_gap_with_spin_orbit_eV": 3.75, "least_direct_gap_with_spin_orbit_eV": 3.89}, "structure": {"cell": {"a": 8.015, "c": 15.082}, "sites": [["Ga", "6c", 0, 0, 0.1135], ["Sn", "6c", 0, 0, 0.3606], ["Cl", "18f", 0.0008, 0.2509, 0.7498]], "relaxed_in": "r²SCAN+rVV10", "starting_structure": "a guess, made by putting other elements into another crystal's structure, and relaxing or resizing it with learned potentials"}, "ground_state": {"method": "r²SCAN+rVV10", "program": "dft", "energy_above_hull_meV_per_atom": 109, "band_gap_eV": 3.24, "band_gap_with_spin_orbit_eV": 3.22, "magnetic_order": "none"}, "notes_on_the_results": {"notes": ["The remaining notes are on the crystal's structure and ground state.", "The crystal's relaxation moved far from the starting structure."]}, "run_times": {"this_property": ["HSE06 single point with band energies, 2 runs (10 atoms, 3×3×3 k-mesh): 20 s (bands at 2 k-points) and 25 s (bands at 7 k-points) on 16 vCPUs.", "HSE06+SOC single point with band energies (10 atoms, 3×3×3 k-mesh, bands at 2 k-points): 2.1 min on 16 vCPUs (Intel Xeon).", "Together these used 45 vCPU-minutes."]}}